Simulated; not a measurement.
{"formula": "Sc4AuZnGa2", "space_group": "R-3m", "property": "orbital make-up of the electronic states", "method": {"name": "r²SCAN, with Löwdin's projections of the states", "program": "our DFT code", "known_error": "In our tests on 61 crystals, our DFT code and VASP agreed within 0.05 eV on a centre and 1 point on a share nine times in ten, but another choice of orbitals often changes a share by 10 to 60% of itself, and typically moves a centre by 0.1 eV, or by 0.3 for an early metal's d and 0.7 for a metal's p."}, "notes": ["Our DFT code projects the states on free atoms' orbitals, made orthogonal by Löwdin's method, and our own script averages over energy, so counts and shares are approximate.", "A shell's centre is the mean energy of the middle 80% of its filled states, over all its element's atoms, and its marks are the means around their 10% and 90% points. Its count includes its share of the bonds, so a formally empty shell has one too.", "In our tests against measurement (in arXiv:1505.05245 and arXiv:2007.11150), r²SCAN put the d states of Zn and Cd 1.6 to 3.2 eV too high.", "Energies are from the Fermi level, and states are counted down to −12 eV, or −17 for Sc 3d, Zn 3d, Ga 4s and Ga 4p. A shell may have gaps between its marks, so its centre is a mean and needn't be a level. Weight in a distant band can pull a mark far out, and the centre too.", "Densities of states are of both spins, and are converged to about 5%, except beside narrow peaks and in dips. Those at the Fermi level are averaged over about 0.1 eV, so beside a steep edge they take in its tail.", "The rest of the states lies in shells that aren't named, such as most elements' outer s, or in no orbital, as between the atoms. Most metals' empty p shells aren't projected on, so their neighbours' counts and shares take in part of that weight.", "The d shell of Sc is wide enough to take in part of the neighbours' states, so its weight in the filled states and at the Fermi level can be too high.", "These states are calculated without spin–orbit coupling, which would split Au 5d."], "values": {"filled_shells": {"Sc 3d": {"electrons_per_atom": 1.9, "centre_eV": -2.07, "lower_mark_eV": -5.7, "upper_mark_eV": -0.3}, "Au 5d": {"electrons_per_atom": 9.5, "centre_eV": -5.34, "lower_mark_eV": -5.7, "upper_mark_eV": -4.4}, "Zn 3d": {"electrons_per_atom": 9.9, "centre_eV": -7.54, "lower_mark_eV": -7.7, "upper_mark_eV": -7.3}, "Ga 4s": {"electrons_per_atom": 1.3, "centre_eV": -6.69, "lower_mark_eV": -8.1, "upper_mark_eV": -3.7}, "Ga 4p": {"electrons_per_atom": 2.9, "centre_eV": -2.44, "lower_mark_eV": -5.5, "upper_mark_eV": -0.8}}, "states_at_the_fermi_level_per_eV_per_atom": 0.59, "mean_states_per_eV_per_atom_in_ranges_from_the_fermi_level": {"−1.5 to 0 eV": 0.5, "−0.3 to 0 eV": 0.48, "0 to 0.3 eV": 0.72, "0 to 1.5 eV": 1.03}, "shares_at_the_fermi_level_percent": {"Sc 3d": 77, "Ga 4p": 5, "Au 5d": 3, "Ga 4s": 1, "the rest": 13}, "states_at_the_fermi_level_per_eV_per_atom_of_its_element": {"Sc 3d": 0.9, "Au 5d": 0.15, "Zn 3d": 0.01, "Ga 4s": 0.03, "Ga 4p": 0.12}}, "structure": {"cell": {"a": 4.74, "c": 23.256}, "sites": [["Sc", "6c", 0, 0, 0.1247], ["Sc", "6c", 0, 0, 0.3749], ["Au", "3a", 0, 0, 0], ["Zn", "3b", 0, 0, 0.5], ["Ga", "6c", 0, 0, 0.2475]], "relaxed_in": "r²SCAN", "starting_structure": "a calculated one from the Alexandria database"}, "ground_state": {"method": "r²SCAN", "program": "our DFT code", "energy_above_hull_meV_per_atom": 22, "magnetic_order": "none"}, "notes_on_the_results": {"notes": ["Within 1.5 eV of the Fermi level the density of states, per eV and atom and averaged over about 0.1 eV, is highest (1.54) at the upper end of that range. Within 1.5 eV of the Fermi level it is lowest (0.43) at −0.50 eV."]}, "run_times": {"this_property": ["Our DFT code, r²SCAN single point with density of states (8 atoms, 9×9×9 k-mesh, 16×16×16 k-mesh for the density of states): 24 s on 16 vCPUs (AMD EPYC)."]}}